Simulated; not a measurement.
{"formula": "CsKSnTe2Se", "space_group": "P-1", "property": "orbital make-up of the electronic states", "method": {"name": "r²SCAN+rVV10, with Löwdin's projections of the states", "program": "our DFT code", "known_error": "In our tests on 61 crystals, our DFT code and VASP agreed within 0.05 eV on a centre and 1 point on a share nine times in ten, but another choice of orbitals often changes a share by 10 to 60% of itself, and typically moves a centre by 0.1 eV, or by 0.3 for an early metal's d and 0.7 for a metal's p."}, "notes": ["Our DFT code projects the states on free atoms' orbitals, made orthogonal by Löwdin's method, and our own script averages over energy, so counts and shares are approximate.", "A shell's centre is the mean energy of the middle 80% of its filled states, over all its element's atoms, and its marks are the means around their 10% and 90% points. Its count includes its share of the bonds, so a formally empty shell has one too.", "Energies are from the valence-band top, and states are counted down to −17 eV. A shell may have gaps between its marks, so its centre is a mean and needn't be a level. Weight in a distant band can pull a mark far out, and the centre too.", "The shares of the highest filled and the lowest empty state are means over any states that are degenerate with them. Those within 0.3 eV can differ, since a flatter band nearby can outweigh that state.", "The rest of the states lies in shells that aren't named, such as most elements' outer s, or in no orbital, as between the atoms. Most metals' empty p shells aren't projected on, so their neighbours' counts and shares take in part of that weight.", "The empty d shell of Cs isn't projected on, so the other atoms' shares take in part of that weight.", "These states are calculated without spin–orbit coupling, which would split Cs 5p, Se 4p, Sn 5p and Te 5p.", "The remaining notes are on the crystal's structure and ground state.", "The gap in r²SCAN+rVV10 is typically 20 to 30% too narrow, by our tests."], "structure": {"cell": {"a": 7.404, "b": 8.021, "c": 9.32, "alpha": 76.67, "beta": 75.02, "gamma": 65.46}, "sites": [["Cs", "2i", 0.1723, 0.4719, 0.1634], ["K", "2i", 0.3902, 0.7714, 0.4058], ["Sn", "2i", 0.1514, 0.9313, 0.801], ["Te", "2i", 0.1504, 0.191, 0.5585], ["Te", "2i", 0.2487, 0.007, 0.0502], ["Se", "2i", 0.3314, 0.5999, 0.7661]], "relaxed_in": "r²SCAN+rVV10", "starting_structure": "a calculated one from the Open Quantum Materials Database"}, "values": {"filled_shells": {"Cs 5p": {"electrons_per_atom": 6.0, "centre_eV": -8.06, "lower_mark_eV": -8.2, "upper_mark_eV": -7.9}, "K 3p": {"electrons_per_atom": 6.0, "centre_eV": -13.5, "lower_mark_eV": -13.6, "upper_mark_eV": -13.5}, "Sn 5s": {"electrons_per_atom": 1.3, "centre_eV": -7.63, "lower_mark_eV": -12.2, "upper_mark_eV": -5.8}, "Sn 5p": {"electrons_per_atom": 2.2, "centre_eV": null, "lower_mark_eV": null, "upper_mark_eV": -1.8}, "Te 5s": {"electrons_per_atom": 1.8, "centre_eV": -10.13, "lower_mark_eV": -11.4, "upper_mark_eV": -6.4}, "Te 5p": {"electrons_per_atom": 4.6, "centre_eV": -1.39, "lower_mark_eV": -4.0, "upper_mark_eV": -0.3}, "Se 4p": {"electrons_per_atom": 4.9, "centre_eV": -1.34, "lower_mark_eV": -3.7, "upper_mark_eV": -0.5}}, "shares_within_0.3_eV_of_the_valence_band_top_percent": {"Te 5p": 87, "Se 4p": 8, "Sn 5p": 1, "the rest": 3}, "shares_within_0.3_eV_of_the_conduction_band_bottom_percent": {"Te 5p": 46, "Sn 5s": 26, "Se 4p": 10, "Sn 5p": 7, "Te 5s": 1, "the rest": 9}, "shares_of_the_highest_filled_state_percent": {"Te 5p": 88, "Se 4p": 8, "Sn 5p": 1, "Sn 5s": 1, "the rest": 2}, "shares_of_the_lowest_empty_state_percent": {"Te 5p": 45, "Sn 5s": 26, "Sn 5p": 9, "Se 4p": 8, "Te 5s": 2, "the rest": 10}}, "ground_state": {"method": "r²SCAN+rVV10", "program": "our DFT code", "energy_above_hull_meV_per_atom": 19, "magnetic_order": "none"}, "notes_on_the_results": {"notes": ["Part of Sn 5p lies far down, among the s bands, which pull its lower mark down to −10.9 eV, and can pull its centre too, which comes out at −4.11 eV, so neither is given as a value.", "The highest energy at which Cs 5p holds most of the states is −7.90 eV, and the next band begins 1.20 eV above that. The highest energy at which K 3p holds most of the states is −13.45 eV, and the next band begins 1.15 eV above that."]}, "run_times": {"this_property": ["Our DFT code, r²SCAN+rVV10 single point with density of states (12 atoms, 48 k-points, 504-point k-mesh for the density of states): 2.2 min on 16 vCPUs (Intel Xeon)."]}}